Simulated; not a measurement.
{"formula": "CaHfGeO5", "space_group": "C2/c", "property": "Seebeck coefficient against doping and temperature", "of": {"carriers": "holes"}, "method": {"name": "Boltzmann equation at a constant relaxation time, on r²SCAN's bands with spin–orbit coupling", "program": "The DFT code and BoltzTraP2 26.3.1", "known_error": "In our only tests with gaps over 1 eV in r²SCAN, on three oxides and TiCoSb, whose gaps reach 2.2 eV, it fell short of all 14 measured coefficients, typically by a third."}, "notes": ["BoltzTraP2 interpolated the bands from 360 k-points that symmetry leaves distinct, and misses further points near the edges by about 2 meV.", "Each mass is that of one parabolic band with as many holes and the same conductivity or Seebeck coefficient.", "While one sign of carrier conducts, the coefficient depends on how the relaxation time changes with energy, and not on its length. The second set of values has scattering in proportion to the density of states, which in doped crystals missed measurements by more, nearly always falling short, and sometimes had the wrong sign.", "Doping only moves the Fermi level in the static crystal's bands, which is crude at 10²¹ per cm³. Phonon drag and polarons are left out, and whether the crystal can be so doped or so heated isn't calculated.", "The remaining notes are on the crystal's structure and ground state.", "The gap in r²SCAN is typically 20 to 30% too narrow, by our tests."], "caution": "Some of these results are doubtful; see the notes after them.", "values": {"net_doping_per_cm3": [1e+18, 1e+19, 1e+20, 1e+21], "seebeck_coefficient_microvolt_per_K": {"300 K": [686, 488, 294, 111], "600 K": [761, 563, 365, 171], "900 K": [803, 605, 407, 210]}, "seebeck_coefficient_with_scattering_by_density_of_states_microvolt_per_K": {"300 K": [599, 402, 215, 74], "600 K": [703, 505, 308, 120], "900 K": [754, 556, 358, 163]}, "seebeck_coefficient_by_axis_microvolt_per_K": {"best conducting": {"300 K": [686, 488, 294, 107], "600 K": [753, 554, 356, 160], "900 K": [791, 592, 394, 197]}, "second": {"300 K": [628, 430, 242, 268], "600 K": [893, 695, 497, 295], "900 K": [897, 699, 500, 297]}, "third": {"300 K": [744, 548, 368, 151], "600 K": [824, 626, 432, 263], "900 K": [887, 689, 492, 298]}}, "conductivity_over_relaxation_time_1e18_per_ohm_m_s": {"300 K": [0.022, 0.22, 2.2, 18], "600 K": [0.015, 0.15, 1.5, 13], "900 K": [0.01, 0.1, 1.0, 9.2]}, "conductivity_over_relaxation_time_by_axis_1e18_per_ohm_m_s": {"best conducting": {"300 K": [0.064, 0.64, 6.3, 53], "600 K": [0.042, 0.41, 4.1, 35], "900 K": [0.027, 0.27, 2.7, 24]}, "second": {"300 K": [0.0015, 0.015, 0.14, 1.4], "600 K": [0.0023, 0.023, 0.23, 2.6], "900 K": [0.0027, 0.027, 0.27, 2.8]}, "third": {"300 K": [0.0013, 0.013, 0.12, 0.74], "600 K": [0.0011, 0.011, 0.1, 1.0], "900 K": [0.001, 0.011, 0.1, 1.0]}}, "fermi_level_below_the_valence_band_top_eV": {"300 K": [-0.14, -0.08, -0.01, 0.07], "600 K": [-0.34, -0.23, -0.1, 0.03], "900 K": [-0.58, -0.4, -0.22, -0.03]}, "conductivity_mass_in_electron_masses": {"300 K": [1.3, 1.3, 1.3, 1.5], "600 K": [1.9, 1.9, 1.9, 2.2], "900 K": [2.7, 2.7, 2.8, 3.1]}, "seebeck_mass_in_electron_masses": {"300 K": [4.4, 4.4, 4.5, 4.1], "600 K": [4.0, 4.0, 4.0, 3.7], "900 K": [3.7, 3.7, 3.7, 3.5]}, "highest_power_factor_over_relaxation_time_1e10_W_per_m_K2_s": {"300 K": 28, "600 K": 38, "900 K": 41}, "doping_at_that_power_factor_per_cm3": {"300 K": 5e+20, "600 K": 8e+20, "900 K": 1e+21}, "seebeck_coefficient_at_that_power_factor_microvolt_per_K": {"300 K": 169, "600 K": 187, "900 K": 210}, "gap_of_these_bands_eV": 4.51}, "structure": {"cell": {"a": 6.829, "b": 9.104, "c": 7.44, "beta": 113.41}, "sites": [["Ca", "4e", 0, 0.3295, 0.25], ["Hf", "4a", 0, 0, 0], ["Ge", "4e", 0, 0.6788, 0.25], ["O", "4e", 0, 0.0838, 0.25], ["O", "8f", 0.1112, 0.2104, 0.6212], ["O", "8f", 0.1796, 0.4425, 0.9179]], "relaxed_in": "r²SCAN", "starting_structure": "a calculated one from the Alexandria database"}, "ground_state": {"method": "r²SCAN", "program": "dft", "energy_above_hull_meV_per_atom": 0, "magnetic_order": "none"}, "notes_on_the_results": {"notes": ["The bands have a gap of 4.51 eV, against a gap of 4.52 eV without spin–orbit coupling.", "Within 0.3 eV of their top, the valence bands have maxima at Γ (one valley), at a point near k = (0.33, 0, −0.37) (2 valleys, 0.11 eV lower), at a point near k = (0, 0.28, 0) (2 valleys, 0.14 eV lower) and at a point near k = (0.5, 0, −0.47) (2 valleys, 0.19 eV lower). Here k is in the reciprocal axes of the conventional cell. Valleys with a barrier of under 15 meV between them count as one.", "The values without an axis are for grains of all orientations side by side. In so low a symmetry the axes are the conductivity's principal ones, which are found anew at each doping and temperature. It can conduct under 5% as well along the second and along the third as it does at best, so the coefficient there is of little use.", "The highest power factor is sought among the dopings of 10¹⁷ to 10²¹ per cm³ that give the coefficient the carriers' own sign, and leave the Fermi level within 0.5 eV of the gap. At 900 K it is still rising at one of those limits."]}, "run_times": {"this_property": ["r²SCAN+SOC single point with band energies, 3 runs (16 atoms, 45 k-points): from 44 s (bands at 60 k-points) to 61 s (bands at 166 k-points) on 16 vCPUs, summing to 2.8 min.", "BoltzTraP2, band interpolation and Boltzmann transport (16 atoms, 11 bands, 360 irreducible k-points): 6 s on 4 vCPUs (Intel Xeon).", "BoltzTraP2, band interpolation and search for valleys (16 atoms, 11 bands, 360 irreducible k-points): 3 s on 4 vCPUs (Intel Xeon).", "Together these used 45 vCPU-minutes."]}}